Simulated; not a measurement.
{"defect": "a vacancy of O", "passivant": "H", "place": "0.4 Å into the amorphous SiO₂ from interface 1, strained Si₀.₅Ge₀.₅(001) under SiO₂", "stack": "SiO₂ on strained Si₀.₅Ge₀.₅(001)", "series": ["the passivants of one O vacancy (at O203, a vacancy of O) in a stack of SiO₂ on strained Si₀.₅Ge₀.₅(001), by the passivant", "H at the O vacancy of amorphous SiO₂ in a stack of SiO₂ on strained Si₀.₅Ge₀.₅(001), by its depth at interface 1, strained Si₀.₅Ge₀.₅(001) under SiO₂", "H, at the vacancy that O203 leaves in a stack of SiO₂ on Si(001) (model 3), and in stacks of the same bonding, by the channel's share of Ge"], "model": "The clean cell has 208 atoms and is 10.9 × 10.9 Å in the plane. It repeats 18 Å of Si₀.₅Ge₀.₅ and 12 Å of amorphous SiO₂, with no vacuum. In the plane the Si₀.₅Ge₀.₅ has r²SCAN's lattice constant of Si (a = 5.444 Å). The alloy is ordered, but its atoms that bond to the film's anions are all Si, and so are those that bear H. Its band edges are those of a 16-atom cell, which in r²SCAN lay within 0.06 eV (about 10% of the gap) of the mean of six random 64-atom ones. The film is one small, fully bonded network of about 2.2 g/cm³, which stands in for the glass. The channel's atoms with one, two and three bonds to O number 2, 5 and 2 at interface 1, and 2, 5 and 0 at interface 2. The cell has the bonds of a model of SiO₂ on Si(001). That is one of 48 networks that were annealed by switching bonds under a model of springs, with six H atoms on chosen sorts of site. The learned potential PET-MAD relaxed the lowest, and r²SCAN chose among eight for a low energy, a clean gap, a small field in the channel and a usual density. The cell was aged until 47 anneals and pushes with PET-MAD proposed nothing that r²SCAN put 0.01 eV lower. r²SCAN then relaxed its atoms and its period. A real interface has many local structures, and this is only one. The disorder of so small a cell leaves a built-in field of about 0.5 V/nm in the film, in HSE06, which shifts its levels with depth.", "method": "Plane-wave PAW DFT in our DFT code, with waves that fade out about a cutoff of 510 eV and end at 561, the one k-point (¼, ¼, ¼) and 0.01 eV of Gaussian smearing. The meta-GGA r²SCAN and the screened hybrid HSE06 each relaxed all the atoms, at a fixed lattice. The learned potential PET-MAD, which knows no charge, relaxed 46 starts of the bare defect and 50 with the passivant, and proposed their forms. Rough neutral single points, and then the relaxed states' orbitals, suggested which charges could be stable with the Fermi level between about -1.6 and 2.5 eV on HSE06's scale below. No charge past ±4 was tried, nor past ±2 in a cell that differs from the clean one only by an O atom or an added H. r²SCAN relaxed the likeliest forms, and any that were built by rule, with the charge +2, +1 or 0 when bare and +1, 0 or −1 with the passivant. In each charge that the bare defect or the passivated one held, it also relaxed any new form among the lowest two that another learned potential found from those forms and 32 or more distortions. For the bare and the passivated defect that search had two rounds, whose starts and forms are counted together, repeats included. The second had more and other distortions, and handed up to twice as many forms to r²SCAN. HSE06 relaxed the lowest of them, and further starts. Each charge's lowest state was then solved again with a free spin and a search for lower electronic states. A charge counts only if it stays at the defect, and its periodic images are removed by this study's own solution of Komsa and Pasquarello's model for layered dielectrics. The single points are only of the charges that HSE06 holds. So small a cell can't show a shallow level. A layer's band edges are calculated apart, in the same functional on a k-mesh, and lined up by the potential at its inner atoms. They are the bulk material's, and lack a thin layer's confinement, though a monolayer's are those of the lone sheet. A crystal's have r²SCAN's shift from spin–orbit coupling, which nothing else has, and a glass's lie in the tails of its bands. No energy has vibrations or temperature.", "known_errors": "Against 10 measured activation energies of H₂'s reaction with dangling bonds and of the H's loss, with zero-point terms, HSE06 was 0.35 eV off on average (16% of their size). That missed our marks, but beat predicting no change between like cases. The others' mean misses were: HISS 0.36 eV (17%), r²SCAN 0.39 eV (18%). At the Si and Ge of a channel, its barriers counted from H₂ in the gas were on average 0.33 eV too low (21%), and its energies to free an H atom 0.48 eV too high (18%). Some of the measured barriers count from H₂ dissolved in the oxide, which could move that first error by 0.1 eV (6%) either way. Those are all in Si, SiGe, SiC or SiO₂, and no other material's, passivant's or step's energy was checked. r²SCAN's anharmonic X–H stretches were on average 2.6% from 12 measured ones, some of them on free surfaces. That failed our check, as it did no better between like cases than predicting no change. Against 10 measured levels of dangling bonds at Si and SiC under SiO₂, HSE06 was 0.58 eV off on average (28% of the gap). That failed our check, as it did no better between like cases than predicting no change. On Si its +1/0 levels were on average 0.31 eV too low (28%), and its 0/−1 levels 0.13 eV too high (12%). On SiC those of a C adatom over a second-layer C, which may not be the measured centre, were 2.01 eV too high (62%). Against 46 measured levels of main-group defects in bulk crystals, placed in the middle of such stacks' channels, HSE06 gave a value for 43, and was 0.13 eV off on average (7% of the gap). That missed our marks, but beat predicting no change between like cases. Against 24 measured levels of transition metals placed likewise, HSE06 was 0.18 eV off on average (13% of the gap). That passed our check. Against 9 measured levels in insulators, which are less surely assigned, HSE06 gave a value for 7, and was 0.54 eV off on average (8% of the insulator's calculated gap), mostly too low. That missed our marks, but beat predicting no change between like cases. Against 36 measured valence offsets at insulators, HSE06 was 0.73 eV off on average (36% of their size), mostly too low. That missed our marks, but beat predicting no change between like cases. HSE06's isotropic hyperfine couplings were a median of 22% from 9 measured ones. That missed our marks, but beat predicting no change between like cases. This stack's HSE06 barrier for electrons from Si₀.₅Ge₀.₅ into amorphous SiO₂, as a mean over its interfaces, is 0.70 eV (23%) under one laboratory's measurement. A 4×4 k-mesh moved r²SCAN's formation energies of seven defects by up to 0.03 eV (about 1%) in a stack on Si that is 12 Å wide, and a Si vacancy's by 0.18 eV (about 5%) in one of 11 Å. The search for forms had one round unless the method says two, and it can miss a lower one, above all in a glass. After one round, a harder search put some charge over 0.1 eV lower in r²SCAN in 18 of 70 random defects, by 0.55 eV on average (19% of those formation energies) and up to 1.3. After two, a third round did so in 8 of 50 others, by 0.47 eV on average (23% of those formation energies) and up to 1.0. A state with fewer than two unpaired electrons had our DFT code's light search for lower electronic states, and its standard one lowered none of 180 such states. In 139 defects, VASP's r²SCAN levels on the same structures differed by 0.02 eV on average (0.8% of the first layer's HSE06 gap). In 73 cases drawn at random, a wider search from another seed found a passivated form over 0.1 eV lower in r²SCAN for 21, by up to 3.44 eV (74% of its binding energy). In 69 cases, VASP's r²SCAN binding energy on the same structures differed by 0.03 eV on average (0.5%).", "notes": ["The lone interstitial: In HSE06's charge +1 it brings the new bond O180–H209. In HSE06's charge −1 it brings the new bond Si136–H209.", "Bare: The defect may have further levels in its own layer's wider gap, since a charge whose orbital lies in the bands of Si₀.₅Ge₀.₅ can't be kept on it here.", "Bare: At a level outside the gap of Si₀.₅Ge₀.₅, one of the two charges would in time give its carrier to those bands. It stays at the defect here, since this thin cell's gap is wider or its own atoms hold it.", "With the passivant: The defect may have further levels in its own layer's wider gap, since a charge whose orbital lies in the bands of Si₀.₅Ge₀.₅ can't be kept on it here.", "With the passivant: In charge 0 it lies 1.7 Å into the amorphous SiO₂ from interface 1, strained Si₀.₅Ge₀.₅(001) under SiO₂.", "With the passivant: In charge −1 it lies 1.7 Å into the amorphous SiO₂ from interface 1, strained Si₀.₅Ge₀.₅(001) under SiO₂.", "Bare: In a separate study of the same states, a cell of twice the area moved HSE06's level +2/+1 by -0.16 eV (22% of the gap) and +1/0 by +0.20 eV (27% of the gap). So the levels aren't converged to better than that."], "conventions": "Edges, levels and orbitals count from each functional's own valence edge of Si₀.₅Ge₀.₅, where that layer comes nearest to the bare defect, though a lone interstitial inside that layer counts from the edge at its own place. A built-in field makes that edge vary with depth, which moves any energy that changes the charge. A binding energy is what it takes to remove the passivant, and a reaction energy is negative where passivation gives energy off. An energy at an edge or at mid-gap has the Fermi level there in Si₀.₅Ge₀.₅, and each defect in its lowest held charge. Atoms keep their numbers in the clean stack, added ones follow those, and z runs across the layers. Each near atom is at its periodic image nearest the defect, so a bond may cross the cell's edge. An IAO charge is an atom's charge in our DFT code's intrinsic atomic orbitals.", "band_edges_eV": {"HSE06": {"Si₀.₅Ge₀.₅": {"valence": 0.0, "conduction": 0.74}, "amorphous SiO₂": {"valence": -4.02, "conduction": 3.46}}, "HISS": {"Si₀.₅Ge₀.₅": {"valence": 0.0, "conduction": 0.98}, "amorphous SiO₂": {"valence": -4.56, "conduction": 3.99}}, "TASK": {"Si₀.₅Ge₀.₅": {"valence": 0.0, "conduction": 0.72}, "amorphous SiO₂": {"valence": -3.83, "conduction": 4.67}}, "r²SCAN": {"Si₀.₅Ge₀.₅": {"valence": 0.0, "conduction": 0.42}, "amorphous SiO₂": {"valence": -3.4, "conduction": 2.96}}, "G₀W₀ from HSE06, in the bulk crystal, on HSE06's scale, with no like correction to the defect's levels": {"known_error": "G₀W₀'s edges aren't shown to be better than the hybrids'. It has no vertex terms or vibrations, its gap of Si is 1.41 eV, or 26% over the 1.12 measured at room temperature, and a start from r²SCAN made seven crystals' gaps 6 to 15% narrower.", "Si₀.₅Ge₀.₅": {"valence": -0.55, "conduction": 0.43}}}, "binding_energy_eV": {"against a free H atom": {"with both in charge +1": {"HSE06": 4.56, "HISS": 4.61, "r²SCAN": 4.6}, "with both in charge 0": {"HSE06": 1.35, "HISS": 1.38, "r²SCAN": 1.56}, "at the valence edge": {"HSE06": 1.56, "HISS": 1.76, "r²SCAN": 1.58}, "at mid-gap": {"HSE06": 1.51, "HISS": 1.39, "r²SCAN": 1.79}, "at the conduction edge": {"HSE06": 1.88, "HISS": 1.88, "r²SCAN": 1.99}}, "against interstitial H, as found at one place 5.4 Å into the amorphous SiO₂": {"at the valence edge, where HSE06 gives that the charge +1": {"HSE06": 0.62, "r²SCAN": 0.86}, "at mid-gap, where HSE06 gives that the charge +1": {"HSE06": 0.94, "r²SCAN": 1.14}, "at the conduction edge, where HSE06 gives that the charge −1": {"HSE06": 1.07, "r²SCAN": 1.14}}}, "reaction_energy_at_mid-gap_eV": {"exchanging atoms with H₂ molecules": {"HSE06": 0.76, "HISS": 0.87, "r²SCAN": 0.55}}, "effect on the gap of Si₀.₅Ge₀.₅": {"bare, it is neutral across the gap; with the passivant, it has a deep level in the gap": ["HSE06", "HISS", "TASK"], "bare, it is neutral across the gap; with the passivant, it has the charge −1 across the gap, as a fixed charge or an ionised acceptor": ["r²SCAN"]}, "lowest_held_charges_as_the_Fermi_level_rises_through_that_gap": {"bare": {"HSE06": ["0"], "HISS": ["0"], "TASK": ["0"], "r²SCAN": ["0"]}, "passivated": {"HSE06": ["+1", "0", "−1"], "HISS": ["+1", "0", "−1"], "TASK": ["0", "−1"], "r²SCAN": ["−1"]}}, "charge_transition_levels_eV": {"bare": {"+2/0": {"HSE06": -1.56, "HISS": -1.44, "TASK": -1.93, "r²SCAN": -1.74}}, "passivated": {"+1/0": {"HSE06": 0.21, "HISS": 0.38, "TASK": -0.06, "r²SCAN": -0.07}, "0/−1": {"HSE06": 0.21, "HISS": 0.49, "TASK": 0.06, "r²SCAN": -0.02}}}, "agreement_of_the_functionals": {"spread_of_the_binding_energy_at_mid-gap": "0.40 eV, or 26% of HSE06's binding energy", "all_give_the_reaction_with_the_elements_one_sign": true}, "bare_at_mid-gap_in_HSE06": [{"charge": "0", "net_spin_moment_mu_B": 0, "atoms": [{"atom": "Si123", "bonds_angstrom": {"O188": 1.623, "O171": 1.633, "O152": 1.645, "Ge95": 2.414}, "bond_angles_degrees": [101.0, 104.7, 106.2, 112.9, 116.1, 116.2], "iao_charge": 1.49, "iao_charge_in_the_clean_stack": 1.83}, {"atom": "Si98", "bonds_angstrom": {"O208": 1.661, "Ge95": 2.295, "Si90": 2.338, "Ge84": 2.414}, "bond_angles_degrees": [100.9, 105.2, 107.0, 112.1, 115.2, 116.0], "iao_charge": 0.58, "iao_charge_in_the_clean_stack": 1.08}, {"atom": "Ge84", "bonds_angstrom": {"Si76": 2.366, "Si92": 2.372, "Si98": 2.414, "Ge79": 2.441}, "bond_angles_degrees": [92.7, 100.0, 102.1, 107.7, 112.8, 140.2], "iao_charge": -0.15, "iao_charge_in_the_clean_stack": -0.05}, {"atom": "Ge95", "bonds_angstrom": {"Si98": 2.295, "Si123": 2.414, "Ge103": 2.449, "Si85": 2.478}, "bond_angles_degrees": [94.0, 97.6, 109.2, 115.7, 120.5, 120.6], "iao_charge": -0.21, "iao_charge_in_the_clean_stack": -0.16}], "distances_across_the_defect_angstrom": {"Si123–Si98": 3.99}, "new_bonds_angstrom": {"Ge84–Si98": 2.41, "Ge95–Si123": 2.41}, "broken_bonds_angstrom": {"Ge84–Ge95": 3.79}, "largest_move_of_a_host_atom_angstrom": {"within 5 Å": 1.4, "beyond": 0.37}, "included_correction_for_periodic_images_eV": 0.0}], "passivated_in_HSE06": [{"charge": "+1", "net_spin_moment_mu_B": 0, "atoms": [{"atom": "H209", "bonds_angstrom": {"Si123": 1.554}, "iao_charge": -0.24}, {"atom": "Si123", "bonds_angstrom": {"H209": 1.554, "O188": 1.583, "O171": 1.602, "O152": 1.609}, "bond_angles_degrees": [102.2, 105.7, 108.6, 112.4, 112.7, 114.2], "iao_charge": 1.7, "iao_charge_in_the_clean_stack": 1.83}, {"atom": "Si98", "bonds_angstrom": {"O208": 1.626, "Ge95": 2.28, "Si90": 2.304}, "bond_angles_degrees": [107.3, 116.0, 126.8], "iao_charge": 0.81, "iao_charge_in_the_clean_stack": 1.08}], "distances_across_the_defect_angstrom": {"Si123–Si98": 3.41}, "new_bonds_angstrom": {"Si123–H209": 1.55}, "largest_move_of_a_host_atom_angstrom": {"within 5 Å": 0.34, "beyond": 0.15}, "localised_orbitals": [{"eV": 0.71, "spin": "both", "filling": 0.0, "share_on_the_near_atoms": 0.58, "largest_shares": {"Si98": 0.2, "H209": 0.09, "Si90": 0.06, "Ge95": 0.05}}], "included_correction_for_periodic_images_eV": 0.05}, {"charge": "0", "net_spin_moment_mu_B": 1, "atoms": [{"atom": "H209", "bonds_angstrom": {"Si123": 1.455}, "iao_charge": -0.19}, {"atom": "Si123", "bonds_angstrom": {"H209": 1.455, "O152": 1.623, "O171": 1.624, "O188": 1.629}, "bond_angles_degrees": [106.9, 107.0, 107.0, 110.6, 111.1, 114.2], "iao_charge": 1.56, "iao_charge_in_the_clean_stack": 1.83}, {"atom": "Si98", "bonds_angstrom": {"O208": 1.66, "Ge95": 2.295, "Si90": 2.331, "Ge84": 2.434}, "bond_angles_degrees": [100.1, 101.9, 104.5, 112.1, 118.7, 118.9], "iao_charge": 0.58, "iao_charge_in_the_clean_stack": 1.08}, {"atom": "Ge95", "bonds_angstrom": {"Si98": 2.295, "Si85": 2.413, "Ge103": 2.443}, "bond_angles_degrees": [98.5, 109.7, 128.6], "iao_charge": -0.09, "iao_charge_in_the_clean_stack": -0.16}, {"atom": "Ge84", "bonds_angstrom": {"Si76": 2.371, "Si92": 2.373, "Si98": 2.434, "Ge79": 2.443}, "bond_angles_degrees": [93.0, 99.5, 102.5, 107.9, 113.3, 139.5], "iao_charge": -0.13, "iao_charge_in_the_clean_stack": -0.05}], "distances_across_the_defect_angstrom": {"Si123–Si98": 5.0}, "new_bonds_angstrom": {"Ge84–Si98": 2.43, "Si123–H209": 1.45}, "broken_bonds_angstrom": {"Ge84–Ge95": 3.63}, "largest_move_of_a_host_atom_angstrom": {"within 5 Å": 1.19, "beyond": 0.28}, "hirshfeld_spins": {"Ge95": 0.47}, "hyperfine_couplings_MHz": [{"atom": "Ge95", "isotope": "Ge-73", "isotropic": -120.0, "principal_values": [-171.0, -95.3, -93.8]}, {"atom": "Si85", "isotope": "Si-29", "isotropic": -57.0, "principal_values": [-64.0, -54.0, -53.0]}, {"atom": "Ge84", "isotope": "Ge-73", "isotropic": -39.1, "principal_values": [-44.9, -36.6, -35.7]}, {"atom": "Si80", "isotope": "Si-29", "isotropic": -17.3, "principal_values": [-23.7, -14.3, -13.9]}], "localised_orbitals": [{"eV": 0.71, "spin": "down", "filling": 0.0, "share_on_the_near_atoms": 0.41, "largest_shares": {"Ge95": 0.32, "Si85": 0.07, "Ge103": 0.06}}], "included_correction_for_periodic_images_eV": 0.0}, {"charge": "−1", "net_spin_moment_mu_B": 0, "atoms": [{"atom": "H209", "bonds_angstrom": {"Si123": 1.461}, "iao_charge": -0.21}, {"atom": "Si123", "bonds_angstrom": {"H209": 1.461, "O152": 1.621, "O171": 1.624, "O188": 1.637}, "bond_angles_degrees": [104.8, 104.8, 107.7, 107.8, 111.8, 118.8], "iao_charge": 1.55, "iao_charge_in_the_clean_stack": 1.83}, {"atom": "Si98", "bonds_angstrom": {"O208": 1.679, "Ge95": 2.327, "Si90": 2.352, "Ge84": 2.414}, "bond_angles_degrees": [98.3, 102.7, 109.7, 112.0, 114.4, 118.3], "iao_charge": 0.56, "iao_charge_in_the_clean_stack": 1.08}, {"atom": "Ge84", "bonds_angstrom": {"Si92": 2.369, "Si76": 2.37, "Si98": 2.414, "Ge79": 2.437}, "bond_angles_degrees": [94.4, 101.4, 102.0, 107.6, 113.0, 137.2], "iao_charge": -0.15, "iao_charge_in_the_clean_stack": -0.05}, {"atom": "Ge95", "bonds_angstrom": {"Si98": 2.327, "Si85": 2.457, "Ge103": 2.491}, "bond_angles_degrees": [89.8, 98.3, 115.0], "iao_charge": -0.28, "iao_charge_in_the_clean_stack": -0.16}], "distances_across_the_defect_angstrom": {"Si123–Si98": 5.03}, "new_bonds_angstrom": {"Ge84–Si98": 2.41, "Si123–H209": 1.46}, "broken_bonds_angstrom": {"Ge84–Ge95": 3.98}, "largest_move_of_a_host_atom_angstrom": {"within 5 Å": 1.6, "beyond": 0.31}, "included_correction_for_periodic_images_eV": -0.03, "near_atoms_angstrom": {"Si123": [0.75, -0.16, 0.15], "O188": [-0.84, 0.1, 0.48], "O171": [0.82, -1.31, -0.99], "O152": [1.56, 1.22, -0.07], "H209": [1.29, -0.72, 1.39], "Si127": [-1.67, -0.81, 1.53], "O172": [-1.53, -2.38, 1.12], "Ge95": [0.03, 1.38, -2.78], "O158": [-1.08, -0.6, 3.03], "O193": [0.65, 1.42, 3.18], "O173": [3.08, -2.22, 0.94], "O169": [0.78, -3.4, 1.78], "Si132": [-0.14, 0.27, 4.01], "Ge103": [0.66, 3.68, -2.03], "Si122": [2.32, -3.1, 2.07], "Si98": [-2.15, 1.83, -3.44], "O208": [-3.21, 2.48, -2.31], "O108": [-3.98, -0.49, -2.43], "O149": [2.41, -2.39, 3.51], "Si90": [-3.34, -0.14, -3.94], "Si85": [0.63, 0.86, -5.11], "Ge84": [-2.33, 3.38, -5.29], "Si92": [-3.62, 4.95, -4.07], "Si76": [-3.62, 2.12, -6.83], "Ge79": [-0.84, 4.82, -6.57]}}], "hydrogen's_vibrations_in_r²SCAN": {"charge": "−1", "stretches_with_only_that_bond's_atoms_moving_per_cm": [{"bond": "Si123–H209", "length_angstrom": 1.461, "with_H": {"harmonic": 2332, "anharmonic_fundamental": 2267}, "with_D": {"harmonic": 1678, "anharmonic_fundamental": 1644}}], "harmonic_modes_of_its_H_with_all_other_atoms_held_per_cm": [876, 951, 2300], "their_zero_point_energy_eV": {"H": 0.256, "D": 0.181}}, "higher_forms_with_the_passivant": {"charge +1": {"r²SCAN": [{"eV_higher": 0.3, "net_spin_moment_mu_B": 0, "new_bonds_angstrom": {"Ge84–Si98": 2.4, "Ge95–Si123": 2.42, "O108–H209": 0.98}, "broken_bonds_angstrom": {"Ge84–Ge95": 3.82}}, {"eV_higher": 0.33, "net_spin_moment_mu_B": 0, "new_bonds_angstrom": {"Ge84–Si98": 2.39, "Ge95–Si123": 2.41, "O208–H209": 0.98}, "broken_bonds_angstrom": {"Ge84–Ge95": 3.86}}, {"eV_higher": 0.53, "net_spin_moment_mu_B": 0, "new_bonds_angstrom": {"Ge84–Si98": 2.42, "Ge95–Si123": 2.41, "O171–H209": 1.01}, "broken_bonds_angstrom": {"Ge84–Ge95": 3.77}}, {"eV_higher": 0.83, "net_spin_moment_mu_B": 0, "new_bonds_angstrom": {"Ge84–Si98": 2.41, "Ge95–Si123": 2.38, "O188–H209": 0.97}, "broken_bonds_angstrom": {"Ge84–Ge95": 3.72}}, {"eV_higher": 0.95, "net_spin_moment_mu_B": 0, "new_bonds_angstrom": {"Si98–Si123": 2.47, "O188–H209": 1.0}}]}, "charge 0": {"HSE06": [{"eV_higher": 0.14, "net_spin_moment_mu_B": 1, "new_bonds_angstrom": {"Si123–H209": 1.46}}], "r²SCAN": [{"eV_higher": 0.19, "net_spin_moment_mu_B": 1, "new_bonds_angstrom": {"Si123–H209": 1.46}}, {"eV_higher": 0.36, "net_spin_moment_mu_B": 1, "new_bonds_angstrom": {"Ge84–Si98": 2.64, "Si123–H209": 1.47}}, {"eV_higher": 0.43, "net_spin_moment_mu_B": 1, "new_bonds_angstrom": {"Si98–H209": 1.47}}, {"eV_higher": 0.49, "net_spin_moment_mu_B": 1, "new_bonds_angstrom": {"Si98–H209": 1.48}}]}, "charge −1": {"r²SCAN": [{"eV_higher": 0.31, "net_spin_moment_mu_B": 0, "new_bonds_angstrom": {"Ge95–Si123": 2.46, "Si98–H209": 1.48}, "broken_bonds_angstrom": {"Ge84–Ge95": 3.45}}, {"eV_higher": 0.42, "net_spin_moment_mu_B": 0, "new_bonds_angstrom": {"Si123–H209": 1.46}}, {"eV_higher": 0.77, "net_spin_moment_mu_B": 0, "new_bonds_angstrom": {"Ge84–Si98": 2.47, "Si123–H209": 1.47}}]}}, "run_times": ["r²SCAN relaxation in our DFT code, 39 runs (207 to 209 atoms): 57 to 591 s each on 16 vCPUs (AMD EPYC, AMD EPYC 9755, Intel Xeon, Intel Xeon 6975P-C).", "search of the defect's forms with the learned potential PET-MAD, 6 runs (207 to 209 atoms): 138 to 589 s each on 16 vCPUs (AMD EPYC, Intel Xeon).", "r²SCAN single point with a search for lower states in our DFT code, 7 runs (207 to 209 atoms): 100 to 579 s each on 16 vCPUs (AMD EPYC, AMD EPYC 9755, Intel Xeon 6975P-C, Intel Xeon Platinum 8259CL).", "r²SCAN rough single points on the proposed forms in our DFT code, 15 runs (207 to 209 atoms): 58 to 610 s each on 16 vCPUs (AMD EPYC, AMD EPYC 9755, Intel Xeon, Intel Xeon 6975P-C).", "relaxations with a learned potential, and not DFT, 19 runs (207 to 209 atoms): 4 to 13 s each on one shared H100.", "r²SCAN relaxation in our DFT code, 29 runs (207 to 208 atoms): 11 to 30 s each on one H100.", "r²SCAN single point with a search for lower states in our DFT code, 4 runs (207 to 208 atoms): 11 to 13 s each on one H100.", "HSE06 relaxation in our DFT code, 5 runs (208 to 209 atoms): 261 to 2,165 s each on 16 vCPUs (AMD EPYC, AMD EPYC 9755, Intel Xeon).", "HSE06 single point with a search for lower states in our DFT code (208 atoms): 31 s on one H200.", "HSE06 relaxation in our DFT code, 12 runs (207 to 208 atoms): 16 to 45 s each on one H100.", "HSE06 single point with a search for lower states in our DFT code, 6 runs (207 to 208 atoms): 34 to 46 s each on one H100.", "HISS single point with a search for lower states in our DFT code, 7 runs (207 to 208 atoms): 47 to 64 s each on one H100.", "TASK single point with a search for lower states in our DFT code, 6 runs (207 to 208 atoms): 11 to 20 s each on one H100.", "TASK single point with a search for lower states in our DFT code (208 atoms): 99 s on 16 vCPUs (AMD EPYC).", "r²SCAN displacements of hydrogen in our DFT code (208 atoms): 430 s on 16 vCPUs (Intel Xeon 6975P-C).", "HSE06 single point with a search for lower states in our DFT code, 3 runs (209 atoms): 479 to 633 s each on 32 vCPUs (AMD EPYC)."]}